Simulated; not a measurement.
{"formula": "K2TlMnBr6", "space_group": "P-1", "property": "relaxed structure and formation energy", "method": {"name": "r²SCAN+U+rVV10 (U = 1.7 eV on Mn)", "program": "our DFT code", "known_error": "On oxides and halides with a U in our tests, it missed measured formation enthalpies by 0.03 eV per atom and volumes by 2% on average. Its competing phases and elements may have used any of our builds. Put on one zero, their energies agreed within 0.13 meV per atom in nine of ten, but about one magnetic run in fifty ended in another state."}, "notes": ["A learned potential took the relaxation's first steps, and DFT finished it. No distortion of lower symmetry was looked for, except any that an order of spins or orbitals brings, so the crystal may be unstable against one.", "The values with spin–orbit coupling rest on a further run, with no atom moved and the spins started along c. All the others leave it out. In our tests on six compounds, our DFT code and VASP differed by 0.01 eV per atom on average in the coupling's effect on the formation energy.", "The hull is built from a list of measured and predicted phases of these elements, in the same method. Most of those were relaxed by a learned potential and then loosely by DFT, which in a few left the potential's cell as it was.", "The energies of the metals with a U, and of O₂, F₂ and Cl₂, each have a shift that is fitted to measured formation enthalpies.", "A label such as K1 counts that element's sites, in the structure's order.", "The formation energy is relative to bcc K, hcp Tl, Mn's fitted energy and solid Br₂.", "Our list of phases has no other structure of this formula, so none was compared.", "Its gap is called direct or indirect in the zone of the magnetic cell, which is twice as large as the crystal's primitive cell and folds its bands.", "In our tests on five chlorides and bromides, the gap in r²SCAN with a U was up to 1.5 eV too narrow.", "r²SCAN+U+rVV10 can choose the wrong magnetic order, or give one to a crystal that really has none."], "caution": "Some of these results are doubtful; see the notes after them.", "structure": {"cell": {"a": 7.279, "b": 13.304, "c": 13.541, "alpha": 73.57, "beta": 89.18, "gamma": 89.11}, "sites": [["K", "2i", 0.0193, 0.1659, 0.5806], ["K", "2i", 0.04, 0.6771, 0.072], ["K", "2i", 0.4541, 0.4071, 0.323], ["K", "2i", 0.4622, 0.9346, 0.8382], ["Tl", "1a", 0, 0, 0], ["Tl", "1e", 0.5, 0.5, 0], ["Tl", "1f", 0.5, 0, 0.5], ["Tl", "1g", 0, 0.5, 0.5], ["Mn", "2i", 0.012, 0.743, 0.7516], ["Mn", "2i", 0.4748, 0.2574, 0.748], ["Br", "2i", 0.107, 0.1406, 0.1383], ["Br", "2i", 0.1149, 0.6413, 0.6089], ["Br", "2i", 0.1453, 0.4249, 0.1404], ["Br", "2i", 0.1817, 0.1463, 0.7993], ["Br", "2i", 0.1898, 0.9276, 0.6151], ["Br", "2i", 0.2012, 0.6271, 0.3273], ["Br", "2i", 0.2896, 0.1708, 0.3785], ["Br", "2i", 0.3107, 0.3779, 0.5598], ["Br", "2i", 0.3228, 0.7038, 0.8442], ["Br", "2i", 0.3475, 0.8562, 0.0922], ["Br", "2i", 0.3614, 0.396, 0.8321], ["Br", "2i", 0.413, 0.875, 0.3687]], "relaxed_in": "r²SCAN+U+rVV10 (U = 1.7 eV on Mn)", "before_relaxation": {"source": "a calculated one from the Alexandria database", "space_group": "P2_1/c", "cell": {"a": 7.615, "b": 8.06, "c": 13.337, "beta": 124.04}, "sites": [["K", "4e", 0.2825, 0.0795, 0.7555], ["Tl", "2a", 0, 0, 0], ["Mn", "2d", 0.5, 0, 0.5], ["Br", "4e", 0.1791, 0.0216, 0.2777], ["Br", "4e", 0.2742, 0.6707, 0.0499], ["Br", "4e", 0.3817, 0.2246, 0.0514]]}}, "values": {"formation_energy_eV_per_atom": -1.364, "energy_above_hull_meV_per_atom": 38, "band_gap_eV": 0.24, "gap_is_direct": false, "least_direct_gap_eV": 0.3, "density_g_per_cm3": 4.31, "volume_Å3_per_atom": 31.44, "magnetic_order": "antiferromagnetic", "kind_of_order_is_decided_in_this_method": true, "net_moment_μB_per_formula_unit": 0.0, "formation_energy_with_spin_orbit_eV_per_atom": -1.35, "band_gap_with_spin_orbit_eV": 0.24, "dimensions_of_bonding": 3, "is_polar": false, "nearest_neighbours_Å": {"Mn–Br": 2.55, "Tl–Br": 2.75, "K–Br": 3.14}, "neighbours": {"K1": "8 Br at 3.14 to 3.67 Å [1 more Br at 4.20 Å]", "K2 and K4": "8 Br at 3.23 to 3.99 Å [more Br from 4.26 Å]", "K3": "8 Br (7 at 3.16 to 3.45 and 1 at 4.05 Å) [1 more Br at 4.25 Å]", "Tl1": "6 Br (2 at 3.11, 2 at 3.15 and 2 at 3.19 Å) [TlBr₆ octahedron, angles 81 to 99°]", "Tl2": "6 Br (2 at 3.16, 2 at 3.18 and 2 at 3.19 Å) [TlBr₆ octahedron, angles 82 to 98°]", "Tl3 and Tl4": "6 Br at 2.75 to 2.87 Å [TlBr₆ octahedron, angles 87 to 93°]", "Mn1 and Mn2": "6 Br at 2.55 to 2.93 Å [MnBr₆ octahedron, uneven bonds, angles 81 to 98°]", "Br1, Br2, Br11 and Br12": "1 Mn at 2.55 to 2.79 Å, 1 Tl at 2.84 to 3.16 Å and 2 K at 3.16 to 3.35 Å", "Br3": "1 Mn at 2.57 Å, 1 Tl at 3.18 Å and 3 K (1 at 3.30, 1 at 3.32 and 1 at 3.78 Å)", "Br4, Br6, Br9 and Br10": "1 Mn at 2.58 to 2.85 Å, 3 K at 3.14 to 3.67 Å and 1 Tl at 2.87 to 3.19 Å", "Br5": "1 Tl at 2.75 Å, 1 Mn at 2.93 Å (Tl–Br–Mn 145°) and 3 K (1 at 3.30, 1 at 3.59 and 1 at 3.66 Å)", "Br7 and Br8": "1 Tl at 2.76 to 2.84 Å, 1 Mn at 2.85 to 2.86 Å (Tl–Br–Mn 138 to 153°) and 3 K (2 at 3.26 to 3.50 and 1 at 3.99 to 4.05 Å)"}, "lowest_mixture_of_other_formulas": [{"formula": "KMnBr3", "space_group": "Pnma", "share_of_atoms": 0.389, "formation_energy_eV_per_atom": -1.572, "structure_is_from": "the Materials Project"}, {"formula": "K4MnBr6", "space_group": "R-3c", "share_of_atoms": 0.244, "formation_energy_eV_per_atom": -1.795, "structure_is_from": "the Materials Project"}, {"formula": "KTlBr4", "space_group": "Pnna", "share_of_atoms": 0.2, "formation_energy_eV_per_atom": -1.072, "structure_is_from": "the Materials Project"}, {"formula": "Tl2Br3", "space_group": "C2/c", "share_of_atoms": 0.167, "formation_energy_eV_per_atom": -0.826, "structure_is_from": "the Materials Project"}], "energy_above_that_mixture_meV_per_atom": 38}, "notes_on_the_results": {"notes": ["The crystal's relaxation began in space group P2_1/c with 20 atoms in the primitive cell, and didn't keep that symmetry.", "Through its 6 Br, each Tl shares corners with 6 Mn. Through its 6 Br, each Mn shares corners with 6 Tl. That count leaves out K.", "Against the structure on which the magnetic orders were first compared, the lowest one's relaxation strains the crystal by up to 2.1% and shifts atoms by up to 0.43 Å.", "Occupations of the d shells' natural orbitals, out of 1 for each spin, with U = 1.7 eV on Mn: Mn1, majority 1.00 × 3, 0.99, 0.98 and minority 0.11, 0.09, 0.03 × 3; Mn2, majority 1.00 × 3, 0.99, 0.98 and minority 0.11, 0.10, 0.03 × 3.", "The electrons with a U may settle in several states, and this is the lowest that a search found in this cell.", "Spin–orbit coupling changes the gap by at most a third, and on average narrows the direct gaps by under a third of the least one, so the bands are taken not to be inverted by it. Its band edges weren't searched for again with spin–orbit coupling, so its gap with that may be too wide."]}, "run_times": {"relaxation_and_ground_state": ["The learned potential PET-OMat, first guess at the structure, which DFT may not use (20 atoms): 10 s on 4 vCPUs (AMD EPYC).", "Our DFT code, r²SCAN+U+rVV10 single point, 19 runs (spin-polarised): from 11 s (20 atoms, 18 k-points) to 4.8 min (40 atoms, 90 k-points) on 16 vCPUs (Intel Xeon), summing to 18 min.", "Our DFT code, r²SCAN+U+rVV10 search for the lowest filling of the orbitals, 2 runs (20 atoms, 4 k-points, spin-polarised, light settings): 97 s to 2.0 min each on 4 vCPUs (Intel Xeon).", "Our DFT code, r²SCAN+U+rVV10 search for the lowest filling of the orbitals (80 atoms, 2 k-points, spin-polarised, light settings): 2.0 min on 16 vCPUs (Intel Xeon).", "Our DFT code, r²SCAN+U+rVV10 relaxation, 7 runs (spin-polarised): from 40 s (40 atoms, 32 k-points, 4 steps) to 10 min (80 atoms, 20 k-points, 12 steps) on 16 vCPUs, summing to 23 min.", "Our DFT code, r²SCAN+U+rVV10 single point with band energies, 3 runs (80 atoms, spin-polarised): from 3.0 min (6 k-points, bands at 14 k-points) to 7.3 min (20 k-points, bands at 30 k-points) on 16 vCPUs (Intel Xeon), summing to 17 min.", "Our DFT code, r²SCAN+U+rVV10+SOC single point with band energies (80 atoms, 6 k-points, bands at 14 k-points): 12 min on 16 vCPUs (Intel Xeon).", "Together these used 19 vCPU-hours."]}}